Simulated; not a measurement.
{"formula": "Sr2NiPt3Al4", "space_group": "P-4m2", "property": "Bader charges", "method": {"name": "r²SCAN, with Bader's analysis of the density", "program": "our DFT code", "known_error": "In our tests on over 100 crystals, our DFT code's and VASP's mean charges of an element differed by 0.01 e in the median, and by about 0.3 e at most, in perchlorates, where our DFT code's match a calculation with all the electrons."}, "notes": ["Sites are numbered by element in the order of the structure's list, and are given only where an element's atoms differ by 0.05 e or more.", "A Bader charge is not an oxidation state: in a salt it's usually smaller, and in an alloy it also counts how the atoms share the space.", "Our own script averages the atoms' charges, and gives any maximum of the density on a bond between two like atoms of a non-metal or metalloid to those atoms.", "Electrons between the atoms, as in an electride, count as an atom's unless the density has a maximum there.", "The values leave out spin–orbit coupling."], "values": {"mean_charges_e": {"Sr": 1.4, "Ni": -1.1, "Pt": -2.86, "Al": 1.72}, "charges_of_unlike_sites_e": {"Pt1": -2.46, "Pt2": -3.06, "Al1": 1.77, "Al2": 1.77, "Al3": 1.66}, "mean_basin_volumes_Å3": {"Sr": 17.6, "Ni": 20.5, "Pt": 34.6, "Al": 8.4}}, "structure": {"cell": {"a": 4.36, "c": 10.163}, "sites": [["Sr", "2g", 0, 0.5, 0.2412], ["Ni", "1a", 0, 0, 0], ["Pt", "1b", 0.5, 0.5, 0], ["Pt", "2g", 0, 0.5, 0.6318], ["Al", "1c", 0.5, 0.5, 0.5], ["Al", "1d", 0, 0, 0.5], ["Al", "2g", 0, 0.5, 0.8855]], "relaxed_in": "r²SCAN", "starting_structure": "a calculated one from the Alexandria database"}, "ground_state": {"method": "r²SCAN", "program": "our DFT code", "energy_above_hull_meV_per_atom": 52, "magnetic_order": "none"}, "run_times": {"this_property": ["Our DFT code, r²SCAN single point with Bader charges (10 atoms, 486 k-points): 63 s on 4 vCPUs (AMD EPYC)."]}}